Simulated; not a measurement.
{"formula": "Al2Se3", "space_group": "Cc", "property": "point defect", "of": {"defect": "Si on Al's site", "site": ["Al", "4a", 0.1589, 0.4035, 0.4879]}, "method": {"name": "HSE06 supercell at one k-point, with the atoms held where r²SCAN left them after a search in PBEsol, and corrected for its size", "program": "VASP 6.6.1, with our DFT code for the band gap and the permittivities, and pydefect 0.10.1 for the correction"}, "notes": ["Only the nearest neighbours are listed, so longer bonds may be left out.", "The remaining notes are on the crystal's structure and ground state.", "The gap in r²SCAN is typically 20 to 30% too narrow, by our tests."], "caution": "Some of these results are doubtful; see the notes after them.", "values": {"host_band_gap_eV": 2.89, "stable_charges": [1, -1], "transition_levels": [{"charges": "+1/-1", "above_valence_band_eV": 1.7, "below_conduction_band_eV": 1.19}]}, "structure": {"cell": {"a": 11.824, "b": 6.78, "c": 7.392, "beta": 121.09}, "sites": [["Al", "4a", 0, 0.0657, 0], ["Al", "4a", 0.1589, 0.4035, 0.4879], ["Se", "4a", 0.0292, 0.4139, 0.1035], ["Se", "4a", 0.2021, 0.0889, 0.6288], ["Se", "4a", 0.3628, 0.4112, 0.1152]], "relaxed_in": "r²SCAN", "starting_structure": "a measured one from the Crystallography Open Database"}, "ground_state": {"method": "r²SCAN", "program": "our DFT code", "energy_above_hull_meV_per_atom": 0, "magnetic_order": "none"}, "notes_on_the_results": {"notes": ["Charges from +1 to −1 were calculated, in a supercell of 50 atoms whose images lie 10.2 Å apart. There, at one mean-value k-point, away from Γ, VASP relaxed 13 defect structures with PBEsol, and then, with r²SCAN, the best at each charge that the defect held. A relaxation stops, often at its first step in the second functional, once it is predicted to gain under 4 meV more in the first or 8 meV in the second, and that gain is counted. One that runs out of steps may have up to 50 meV left. The size correction (after Kumagai and Oba) uses a static permittivity of 7.2 to 10.3 by axis. Of two sites it is on the one that is lowest at a charge of +1, by 0.01 eV in PBEsol. Its other charges were started only there, and on another site its levels may differ.", "VASP then ran HSE06 on three of the defect's structures and on the perfect cell, with the atoms held. Those are the states that were stable in r²SCAN or might become so, and the hybrid hasn't tested any other charge. The valence-band top is the perfect cell's highest level, moved by r²SCAN's step from its k-point to the true top, and the gap of 2.9 eV is HSE06's by our DFT code.", "As the Fermi level rises through the gap, the defect's charge goes from +1 to −1. (+1/−1) lies 1.70 eV above the valence-band top and 1.19 eV below the conduction-band bottom. It takes more than one electron at once (negative U), and there the charge 0 lies 0.22 eV higher.", "Counting from the valence-band top, the study from r²SCAN's energies, in the same gap, has (+1/−1) at 1.68 eV.", "At a charge of +1, it has 4 Se at 2.22 to 2.34 Å, where Al had 4 Se at 2.31 to 2.44 Å. At a charge of −1, it has 3 Se at 2.32 to 2.66 Å, where Al had 4 Se at 2.31 to 2.44 Å (of which 1 Se is now 4.23 Å away), and lies 1.8 Å off the site.", "HSE06 often makes so wide a gap too narrow, by a few tenths of an eV or, in the widest, by over 2 eV, so levels may lie further from one edge or both than is given, and one just inside the true gap may be missed."], "on_the_method": {"known_error": "Twenty donors' levels were 0.13 eV from measured ones on average, but the eight deeper than 0.1 eV were 0.3 off and the worst 1.2."}}, "run_times": {"this_property": ["Our DFT code, r²SCAN single point (10 atoms, 36 k-points): 8 s on 4 vCPUs (AMD EPYC).", "Our DFT code, HSE06 single point with band energies (10 atoms, 36 k-points, bands at 5 k-points): 94 s on 16 vCPUs (AMD EPYC).", "Our DFT code, r²SCAN single point with band energies (10 atoms, 75 k-points, bands at 4 k-points): 13 s on 4 vCPUs (AMD EPYC).", "Our DFT code, r²SCAN DFPT Γ-point phonons, permittivity and Born charges with their ground state (10 atoms, 60 k-points, further k-points of its own for the field's response): 46 s on 16 vCPUs (AMD EPYC).", "pydefect, finite-size charge corrections, 14 runs: 2 to 3 s each on 4 vCPUs (AMD EPYC), summing to 31 s.", "Its runs, timed or not, include those on the perfect crystal, and the semilocal search for the defect's structures."]}}